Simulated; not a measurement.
{"defect": "a vacancy of N", "passivant": "Cl", "place": "1.2 Å into the amorphous Si₃N₄ from interface 1, the metal face, (0001), of Al₀.₂₅Ga₀.₇₅N under Si₃N₄", "stack": "Si₃N₄ on the polar faces of Al₀.₂₅Ga₀.₇₅N", "series": ["the passivants of one N vacancy (at N253, a vacancy of N) in a stack of Si₃N₄ on the polar faces of Al₀.₂₅Ga₀.₇₅N, by the passivant", "Cl, at the vacancy that N253 leaves in a stack of Si₃N₄ on the polar faces of Al₀.₂₅Ga₀.₇₅N, and in stacks of the same bonding, by the channel's share of Al"], "model": "The clean cell has 292 atoms and is 11.5 × 11.5 Å in the plane. It repeats 12 Å of Al₀.₂₅Ga₀.₇₅N and 11 Å of amorphous Si₃N₄, with no vacuum. In the plane the Al₀.₂₅Ga₀.₇₅N has r²SCAN's lattice constant of GaN (a = 3.184 Å). About a quarter of each plane's cations are Al, at random, but its band edges are an ordered alloy's. The film is one small network of about 3.0 g/cm³, which stands in for the glass. 10% of its atoms are H, which its band edges and permittivity leave out. Interface 1 has ten Ga–N and three Al–N bonds to the film. Interface 2 has seven N–Si bonds to the film, with three threefold N atoms left unbonded to it. Both faces' bonding was chosen by counting electrons, to fill every bond and to offset the crystal's polarisation. In r²SCAN the highest filled level, which lies mostly on N in the film, is 0.5 eV over the channel's valence edge. The cell has one twofold N atom, five fourfold N atoms and one fivefold Si atom. The cell has the bonds of a model of Si₃N₄ on the polar faces of GaN. That is one of 48 networks that were annealed by switching bonds under a model of springs, with 21 H atoms on chosen sorts of site. The learned potential PET-MAD relaxed the lowest, and r²SCAN chose among eight for a low energy, a clean gap, a small field in the channel and a usual density. The cell was aged until 47 anneals and pushes with PET-MAD proposed nothing that r²SCAN put 0.01 eV lower. r²SCAN then relaxed its atoms and its period. A real interface has many local structures, and this is only one.", "method": "Plane-wave PAW DFT in our DFT code, with waves that fade out about a cutoff of 510 eV and end at 561, the one k-point (¼, ¼, ¼) and 0.01 eV of Gaussian smearing. The meta-GGA r²SCAN and the screened hybrid HSE06 each relaxed all the atoms, at a fixed lattice. The learned potential PET-MAD, which knows no charge, relaxed 72 starts of the bare defect and 52 with the passivant, and proposed their forms. Rough neutral single points, and then the relaxed states' orbitals, suggested which charges could be stable with the Fermi level between about 0.0 and 5.1 eV on HSE06's scale below. No charge past ±4 was tried, nor past ±2 in a cell that differs from the clean one only by an O atom or an added H. r²SCAN relaxed the likeliest forms, and any that were built by rule, with the charge +3, +2, +1, 0, −1, −2, −3 or −4 when bare and +2, +1 or 0 with the passivant. In each charge that the bare defect or the passivated one held, it also relaxed any new form among the lowest two that another learned potential found from those forms and 32 or more distortions. For the bare and the passivated defect that search had two rounds, whose starts and forms are counted together, repeats included. The second had more and other distortions, and handed up to twice as many forms to r²SCAN. HSE06 relaxed the lowest of them, and further starts. Each charge's lowest state was then solved again with a free spin and a search for lower electronic states. A charge counts only if it stays at the defect, and its periodic images are removed by this study's own solution of Komsa and Pasquarello's model for layered dielectrics. The single points are only of the charges that HSE06 holds. So small a cell can't show a shallow level. A layer's band edges are calculated apart, in the same functional on a k-mesh, and lined up by the potential at its inner atoms. They are the bulk material's, and lack a thin layer's confinement, though a monolayer's are those of the lone sheet. A crystal's have r²SCAN's shift from spin–orbit coupling, which nothing else has, and a glass's lie in the tails of its bands. No energy has vibrations or temperature.", "known_errors": "Against 10 measured activation energies of H₂'s reaction with dangling bonds and of the H's loss, with zero-point terms, HSE06 was 0.35 eV off on average (16% of their size). That missed our marks, but beat predicting no change between like cases. The others' mean misses were: HISS 0.36 eV (17%), r²SCAN 0.39 eV (18%). At the Si and Ge of a channel, its barriers counted from H₂ in the gas were on average 0.33 eV too low (21%), and its energies to free an H atom 0.48 eV too high (18%). Some of the measured barriers count from H₂ dissolved in the oxide, which could move that first error by 0.1 eV (6%) either way. Those are all in Si, SiGe, SiC or SiO₂, and no other material's, passivant's or step's energy was checked. r²SCAN's anharmonic X–H stretches were on average 2.6% from 12 measured ones, some of them on free surfaces. That failed our check, as it did no better between like cases than predicting no change. Against 10 measured levels of dangling bonds at Si and SiC under SiO₂, HSE06 was 0.58 eV off on average (28% of the gap). That failed our check, as it did no better between like cases than predicting no change. On Si its +1/0 levels were on average 0.31 eV too low (28%), and its 0/−1 levels 0.13 eV too high (12%). On SiC those of a C adatom over a second-layer C, which may not be the measured centre, were 2.01 eV too high (62%). On the hollow site, which was tried afterwards, its +1/0 level was 0.43 eV too low (13%), and its 0/−1 level 0.92 eV too high (28%). Against 46 measured levels of main-group defects in bulk crystals, placed in the middle of such stacks' channels, HSE06 gave a value for 43, and was 0.13 eV off on average (7% of the gap). That missed our marks, but beat predicting no change between like cases. Against 24 measured levels of transition metals placed likewise, HSE06 was 0.18 eV off on average (13% of the gap). That passed our check. Against 9 measured levels in insulators, which are less surely assigned, HSE06 gave a value for 7, and was 0.54 eV off on average (8% of the insulator's calculated gap), mostly too low. That missed our marks, but beat predicting no change between like cases. Against 36 measured valence offsets at insulators, HSE06 was 0.73 eV off on average (36% of their size), mostly too low. That missed our marks, but beat predicting no change between like cases. HSE06's isotropic hyperfine couplings were a median of 22% from 9 measured ones. That missed our marks, but beat predicting no change between like cases. This stack's HSE06 barrier for holes from Al₀.₂₅Ga₀.₇₅N into amorphous Si₃N₄, at its (0001) face, is 0.83 eV (19% of the latter layer's calculated gap) under one laboratory's measurement. This stack's HSE06 barrier for electrons from Al₀.₂₅Ga₀.₇₅N into amorphous Si₃N₄, at its (0001) face, is 0.70 eV (94%) over one laboratory's measurement. At the nitride's K centre (a dangling bond on Si with three N behind it), HSE06 had the neutral's spin on that Si, as measured, at 6 of 6 sites, and the measured negative U at 2 of 6 sites (with no value at 1). The mean of its two levels was 1.22 eV too low (27% of the gap). This is no independent check. A 4×4 k-mesh moved r²SCAN's formation energies of seven defects by up to 0.03 eV (about 1%) in a stack on Si that is 12 Å wide, and a Si vacancy's by 0.18 eV (about 5%) in one of 11 Å. The search for forms had one round unless the method says two, and it can miss a lower one, above all in a glass. After one round, a harder search put some charge over 0.1 eV lower in r²SCAN in 18 of 70 random defects, by 0.55 eV on average (19% of those formation energies) and up to 1.3. After two, a third round did so in 8 of 50 others, by 0.47 eV on average (23% of those formation energies) and up to 1.0. A state with fewer than two unpaired electrons had our DFT code's light search for lower electronic states, and its standard one lowered none of 180 such states. In 139 defects, VASP's r²SCAN levels on the same structures differed by 0.02 eV on average (0.8% of the first layer's HSE06 gap). In 73 cases drawn at random, a wider search from another seed found a passivated form over 0.1 eV lower in r²SCAN for 21, by up to 3.44 eV (74% of its binding energy). In 69 cases, VASP's r²SCAN binding energy on the same structures differed by 0.03 eV on average (0.5%).", "notes": ["In HSE06 the valence band of amorphous Si₃N₄ reaches into the gap of Al₀.₂₅Ga₀.₇₅N, to 0.69 eV, so a level or a Fermi level under that lies in that band.", "Bare: A level within about 1 eV of an edge of amorphous Si₃N₄ may be that of a carrier which the glass traps by itself, beside the defect.", "With the passivant: In HSE06 these atoms have left their sites in the clean stack, by up to 1.5 Å: in charge 0, Cl293. The energies and levels of such a charge include that rearrangement.", "With the passivant: In charge 0 the atoms ended in different forms in HSE06 and r²SCAN, so part of their difference is one of structure."], "conventions": "Edges, levels and orbitals count from each functional's own valence edge of Al₀.₂₅Ga₀.₇₅N, where that layer comes nearest to the bare defect. A built-in field makes that edge vary with depth, which moves any energy that changes the charge. A binding energy is what it takes to remove the passivant, and a reaction energy is negative where passivation gives energy off. An energy at an edge or at mid-gap has the Fermi level there in Al₀.₂₅Ga₀.₇₅N, and each defect in its lowest held charge. Atoms keep their numbers in the clean stack, added ones follow those, and z runs across the layers. Each near atom is at its periodic image nearest the defect, so a bond may cross the cell's edge. An IAO charge is an atom's charge in our DFT code's intrinsic atomic orbitals.", "band_edges_eV": {"HSE06": {"Al₀.₂₅Ga₀.₇₅N": {"valence": 0.0, "conduction": 3.72}, "amorphous Si₃N₄": {"valence": 0.69, "conduction": 5.13}}, "HISS": {"Al₀.₂₅Ga₀.₇₅N": {"valence": 0.0, "conduction": 4.6}, "amorphous Si₃N₄": {"valence": 0.62, "conduction": 5.89}}, "TASK": {"Al₀.₂₅Ga₀.₇₅N": {"valence": 0.0, "conduction": 3.68}, "amorphous Si₃N₄": {"valence": 0.77, "conduction": 5.28}}, "r²SCAN": {"Al₀.₂₅Ga₀.₇₅N": {"valence": 0.0, "conduction": 2.9}, "amorphous Si₃N₄": {"valence": 0.75, "conduction": 4.3}}, "G₀W₀ from HSE06, in the bulk crystal, on HSE06's scale, with no like correction to the defect's levels": {"known_error": "G₀W₀'s edges aren't shown to be better than the hybrids'. It has no vertex terms or vibrations, its gap of Si is 1.41 eV, or 26% over the 1.12 measured at room temperature, and a start from r²SCAN made seven crystals' gaps 6 to 15% narrower.", "Al₀.₂₅Ga₀.₇₅N": {"valence": -0.83, "conduction": 3.66}}}, "binding_energy_eV": {"against a free Cl atom": {"with both in charge +2": {"HSE06": 3.98, "HISS": 4.31, "r²SCAN": 4.11}, "with both in charge +1": {"HSE06": 1.22, "HISS": 1.49, "r²SCAN": 1.38}, "with both in charge 0": {"HSE06": 1.47, "HISS": 1.65, "r²SCAN": 1.54}, "at the valence edge": {"HSE06": 2.63, "HISS": 2.51, "r²SCAN": 3.43}, "at mid-gap": {"HSE06": 2.83, "HISS": 3.1, "r²SCAN": 2.81}, "at the conduction edge": {"HSE06": 0.9, "HISS": 0.68, "r²SCAN": 1.2}}}, "reaction_energy_at_mid-gap_eV": {"exchanging atoms with Cl₂ molecules": {"HSE06": -1.53, "HISS": -1.9, "r²SCAN": -1.52}, "from HCl, giving off 1/2 H₂": {"HSE06": -0.55, "HISS": -0.88, "r²SCAN": -0.55}}, "effect on the gap of Al₀.₂₅Ga₀.₇₅N": {"bare, it has a deep level in the gap; with the passivant, it has a deep level in the gap": ["HSE06", "HISS", "TASK", "r²SCAN"]}, "lowest_held_charges_as_the_Fermi_level_rises_through_that_gap": {"bare": {"HSE06": ["+3", "+1", "0", "−1"], "HISS": ["+3", "+1", "0", "−1"], "TASK": ["+3", "+1", "0", "−1"], "r²SCAN": ["+3", "+1", "0", "−1"]}, "passivated": {"HSE06": ["+2", "0"], "HISS": ["+2", "0"], "TASK": ["+2", "0"], "r²SCAN": ["+2", "0"]}}, "charge_transition_levels_eV": {"bare": {"+3/+2, which are never the lowest together in HSE06": {"HSE06": 1.35, "HISS": 1.8, "TASK": 0.81, "r²SCAN": 0.69}, "+3/+1": {"HSE06": 1.03, "HISS": 1.45, "TASK": 0.48, "r²SCAN": 0.42}, "+2/+1, which are never the lowest together in HSE06": {"HSE06": 0.72, "HISS": 1.09, "TASK": 0.15, "r²SCAN": 0.15}, "+1/0": {"HSE06": 2.93, "HISS": 3.39, "TASK": 2.59, "r²SCAN": 2.34}, "0/−1": {"HSE06": 3.15, "HISS": 3.63, "TASK": 2.73, "r²SCAN": 2.56}}, "passivated": {"+2/+1, which are never the lowest together in HSE06": {"HSE06": 3.47, "HISS": 3.92, "TASK": 3.35, "r²SCAN": 2.88}, "+2/0": {"HSE06": 3.08, "HISS": 3.57, "TASK": 2.9, "r²SCAN": 2.53}, "+1/0, which are never the lowest together in HSE06": {"HSE06": 2.68, "HISS": 3.23, "TASK": 2.45, "r²SCAN": 2.18}}}, "agreement_of_the_functionals": {"spread_of_the_binding_energy_at_mid-gap": "0.29 eV, or 10% of HSE06's binding energy", "all_give_the_reaction_with_the_elements_one_sign": true}, "bare_at_mid-gap_in_HSE06": [{"charge": "+1", "net_spin_moment_mu_B": 0, "atoms": [{"atom": "Si211", "bonds_angstrom": {"N276": 1.704, "N275": 1.74, "N151": 1.791}, "bond_angles_degrees": [109.9, 110.2, 116.5], "iao_charge": 1.22, "iao_charge_in_the_clean_stack": 1.47}, {"atom": "Si198", "bonds_angstrom": {"N243": 1.705, "N238": 1.723, "N262": 1.749}, "bond_angles_degrees": [103.0, 107.1, 125.3], "iao_charge": 1.24, "iao_charge_in_the_clean_stack": 1.47}, {"atom": "Ga149", "bonds_angstrom": {"N135": 1.95, "N133": 1.957, "N123": 1.973}, "bond_angles_degrees": [107.6, 109.9, 110.8], "iao_charge": 0.58, "iao_charge_in_the_clean_stack": 0.84}], "distances_across_the_defect_angstrom": {"Si198–Ga149": 2.87, "Si211–Ga149": 2.88, "Si211–Si198": 3.05}, "largest_move_of_a_host_atom_angstrom": {"within 5 Å": 0.15, "beyond": 0.04}, "localised_orbitals": [{"eV": 3.55, "spin": "both", "filling": 0.0, "share_on_the_near_atoms": 0.84, "largest_shares": {"Si211": 0.25, "Si198": 0.23, "Ga149": 0.08, "N276": 0.07}}, {"eV": 4.41, "spin": "both", "filling": 0.0, "share_on_the_near_atoms": 0.35, "largest_shares": {"Ga149": 0.09, "Si198": 0.06, "Si211": 0.04, "N135": 0.04}}], "included_correction_for_periodic_images_eV": 0.12}], "passivated_in_HSE06": [{"charge": "+2", "net_spin_moment_mu_B": 0, "atoms": [{"atom": "Cl293", "bonds_angstrom": {"Si198": 2.261, "Si211": 2.289, "Ga149": 2.422}, "bond_angles_degrees": [100.9, 101.8, 101.9], "iao_charge": -0.04}], "new_bonds_angstrom": {"Ga149–Cl293": 2.42, "Si198–Cl293": 2.26, "Si211–Cl293": 2.29}, "largest_move_of_a_host_atom_angstrom": {"within 5 Å": 0.43, "beyond": 0.09}, "included_correction_for_periodic_images_eV": 0.45, "near_atoms_angstrom": {"Cl293": [0.81, -0.94, -0.06], "H156": [0.01, 1.85, 0.72], "Si198": [-1.18, -1.84, 0.48], "N155": [-0.73, 2.32, 0.16], "N238": [-2.4, -0.9, -0.19], "N262": [-0.88, -1.36, 2.1], "Ga150": [-0.17, 1.88, -1.93], "N242": [1.36, 1.47, 1.9], "N135": [1.27, 0.61, -2.5], "Ga149": [0.83, -1.25, -2.47], "Ga147": [-2.33, -0.57, -2.1], "Si215": [-2.35, 2.04, 0.85], "N133": [-0.97, -1.79, -2.73], "N134": [-1.87, 1.24, -2.6], "Si211": [2.27, -2.56, 0.63], "N243": [-1.13, -3.37, -0.18], "Si225": [0.49, -1.62, 3.15]}}, {"charge": "+1", "net_spin_moment_mu_B": 1, "atoms": [{"atom": "Cl293", "bonds_angstrom": {"Si198": 2.14, "Ga149": 2.366}, "bond_angles_degrees": [99.1], "iao_charge": -0.07}, {"atom": "Si211", "bonds_angstrom": {"N276": 1.718, "N275": 1.76, "N151": 1.819}, "bond_angles_degrees": [110.1, 111.4, 121.0], "iao_charge": 1.04, "iao_charge_in_the_clean_stack": 1.47}], "new_bonds_angstrom": {"Ga149–Cl293": 2.37, "Si198–Cl293": 2.14}, "largest_move_of_a_host_atom_angstrom": {"within 5 Å": 0.3, "beyond": 0.08}, "hirshfeld_spins": {"Si211": 0.46, "Cl293": 0.13, "N276": 0.08}, "hyperfine_couplings_MHz": [{"atom": "Si211", "isotope": "Si-29", "isotropic": -787.8, "principal_values": [-913.2, -725.4, -724.9]}, {"atom": "Cl293", "isotope": "Cl-35", "isotropic": 111.6, "principal_values": [95.9, 96.9, 141.9]}, {"atom": "N151", "isotope": "N-14", "isotropic": 30.5, "principal_values": [28.0, 28.0, 35.5]}, {"atom": "N275", "isotope": "N-14", "isotropic": 26.0, "principal_values": [23.6, 24.2, 30.0]}], "localised_orbitals": [{"eV": 2.02, "spin": "up", "filling": 1.0, "share_on_the_near_atoms": 0.69, "largest_shares": {"Si211": 0.43, "Cl293": 0.14, "N276": 0.12}}], "included_correction_for_periodic_images_eV": 0.11}, {"charge": "0", "net_spin_moment_mu_B": 0, "atoms": [{"atom": "Cl293", "bonds_angstrom": {"Si198": 2.128, "Ga149": 2.54, "Ga150": 2.658}, "bond_angles_degrees": [80.4, 85.5, 130.9], "iao_charge": -0.16}], "new_bonds_angstrom": {"Ga149–Si211": 2.58, "Ga149–Cl293": 2.54, "Ga150–Cl293": 2.66, "Si198–Cl293": 2.13}, "largest_move_of_a_host_atom_angstrom": {"within 5 Å": 0.32, "beyond": 0.14}, "localised_orbitals": [{"eV": 1.42, "spin": "both", "filling": 1.0, "share_on_the_near_atoms": 0.58, "largest_shares": {"Si211": 0.25, "N276": 0.15, "Ga149": 0.15, "Cl293": 0.11}}], "included_correction_for_periodic_images_eV": 0.0}], "higher_forms_with_the_passivant": {"charge +2": {"r²SCAN": [{"eV_higher": 0.03, "net_spin_moment_mu_B": 0, "new_bonds_angstrom": {"Ga149–Cl293": 2.39, "H152–N185": 1.08, "Si198–Cl293": 2.24, "Si211–Cl293": 2.39}, "broken_bonds_angstrom": {"N151–H152": 1.58}}, {"eV_higher": 0.1, "net_spin_moment_mu_B": 0, "new_bonds_angstrom": {"Ga149–Cl293": 2.32, "Si198–Cl293": 2.15, "Si211–N286": 2.06}}, {"eV_higher": 0.14, "net_spin_moment_mu_B": 0, "new_bonds_angstrom": {"Ga149–Cl293": 2.43, "H156–N242": 1.03, "Si198–Cl293": 2.27, "Si211–Cl293": 2.29}, "broken_bonds_angstrom": {"N155–H156": 1.96}}]}, "charge +1": {"HSE06": [{"eV_higher": 0.12, "net_spin_moment_mu_B": 1, "new_bonds_angstrom": {"Ga149–Cl293": 2.44, "Si198–Cl293": 2.26, "Si211–Cl293": 2.27}}], "r²SCAN": [{"eV_higher": 0.09, "net_spin_moment_mu_B": 1, "new_bonds_angstrom": {"Ga149–Cl293": 2.31, "Si198–Cl293": 2.15}}, {"eV_higher": 0.22, "net_spin_moment_mu_B": 1, "new_bonds_angstrom": {"Ga149–Cl293": 2.37, "H156–N242": 1.03, "Si198–Cl293": 2.14}, "broken_bonds_angstrom": {"N155–H156": 2.0}}]}, "charge 0": {"HSE06": [{"eV_higher": 0.18, "net_spin_moment_mu_B": 0, "new_bonds_angstrom": {"Ga142–H156": 1.68, "Ga149–Cl293": 2.44, "Si198–Cl293": 2.26, "Si211–Cl293": 2.29}, "broken_bonds_angstrom": {"N155–H156": 2.82}}], "r²SCAN": [{"eV_higher": 0.03, "net_spin_moment_mu_B": 0, "new_bonds_angstrom": {"Ga149–Si211": 2.58, "Ga149–Cl293": 2.53, "Ga150–Cl293": 2.65, "Si198–Cl293": 2.13}}, {"eV_higher": 0.14, "net_spin_moment_mu_B": 0, "new_bonds_angstrom": {"Ga149–Cl293": 2.33, "Si198–Si200": 2.28, "Si211–Cl293": 2.11, "Si215–N238": 1.74}, "broken_bonds_angstrom": {"Si200–N238": 2.96, "Si215–N278": 2.93}}, {"eV_higher": 0.33, "net_spin_moment_mu_B": 0, "new_bonds_angstrom": {"Ga149–Si211": 2.58, "Ga149–Cl293": 2.54, "H156–N242": 1.02, "Si198–Cl293": 2.12}, "broken_bonds_angstrom": {"N155–H156": 2.08}}, {"eV_higher": 0.37, "net_spin_moment_mu_B": 0, "new_bonds_angstrom": {"Ga149–Cl293": 2.41, "Ga150–Cl293": 2.4, "Si198–Cl293": 2.39}, "broken_bonds_angstrom": {"Ga150–N155": 2.54}}, {"eV_higher": 1.18, "net_spin_moment_mu_B": 0, "new_bonds_angstrom": {"Ga149–Cl293": 2.45, "Si198–Cl293": 2.27, "Si211–Cl293": 2.27}, "broken_bonds_angstrom": {"Ga150–N155": 2.54}}]}}, "run_times": ["r²SCAN relaxation in our DFT code, 36 runs (291 to 292 atoms): 58 to 927 s each on 16 vCPUs (AMD EPYC, Intel Xeon).", "search of the defect's forms with the learned potential PET-MAD, 4 runs (291 to 292 atoms): 255 to 528 s each on 16 vCPUs (AMD EPYC, Intel Xeon).", "r²SCAN single point with a search for lower states in our DFT code, 7 runs (291 to 292 atoms): 137 to 344 s each on 16 vCPUs (AMD EPYC).", "r²SCAN rough single points on the proposed forms in our DFT code, 10 runs (291 to 292 atoms): 73 to 166 s each on 16 vCPUs (AMD EPYC, AMD EPYC 9755, Intel Xeon, Intel Xeon 6975P-C).", "relaxations with a learned potential, and not DFT, 16 runs (291 to 292 atoms): 6 to 16 s each on one shared H100.", "HSE06 relaxation in our DFT code, 4 runs (291 to 292 atoms): 342 to 545 s each on 16 vCPUs (AMD EPYC).", "HSE06 single point with a search for lower states in our DFT code, 5 runs (291 to 292 atoms): 37 to 100 s each on one H200.", "HSE06 relaxation in our DFT code, 4 runs (291 atoms): 17 to 34 s each on one H200.", "HSE06 single point with a search for lower states in our DFT code, 4 runs (291 to 292 atoms): 37 to 43 s each on one H100.", "HISS single point with a search for lower states in our DFT code, 6 runs (291 to 292 atoms): 51 to 61 s each on one H100.", "HISS single point with a search for lower states in our DFT code, 3 runs (291 to 292 atoms): 49 to 59 s each on one H200.", "TASK single point with a search for lower states in our DFT code, 6 runs (291 to 292 atoms): 134 to 431 s each on 16 vCPUs (AMD EPYC).", "r²SCAN relaxation in our DFT code, 22 runs (292 atoms): 12 to 28 s each on one H100.", "r²SCAN single point with a search for lower states in our DFT code, 4 runs (292 atoms): 12 to 17 s each on one H100.", "HSE06 relaxation in our DFT code, 5 runs (292 atoms): 17 to 33 s each on one H100.", "TASK single point with a search for lower states in our DFT code, 3 runs (292 atoms): 13 to 18 s each on one H100."]}